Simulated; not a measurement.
{"series": "A metal's adatom takes a ligand from the terrace and desorbs (the element that it takes: Cl; the atoms of that element that it already has: 1; its other ligands, which are O atoms: 1; the atoms of that element on the cell's terrace: 6)", "what_changes": "the metal and its face", "about": "These values are gathered from the members' own records, and the series may have further members that aren't given here. A pair of members is compared in the methods that have both. The methods disagree on it if two put it in opposite orders, each by more than any stated margin, and it's otherwise too close to tell if one is within that margin. Signs are counted likewise. A percentage is null where the mean size is within the margin. Agreement between methods doesn't show that they're right.", "quantities": [{"quantity": "the barrier to the ligand's uptake, from the lowest earlier minimum, in eV", "methods_and_checks": ["Plane-wave PAW DFT on slabs in the DFT code, with no zero-point terms. A learned potential proposed the structures, r²SCAN+rVV10 converged them, and any other method is a single point on those. This sort of step hasn't been checked against measurements. In a related check of 14 measured bonds of H, O, Cl and I atoms to metals, r²SCAN+rVV10 overbound by a mean 12% (28% in the four with a halogen), where RPBE erred by 5%. RPBE has no dispersion term, so can put a state that dispersion binds, as it does a large adsorbed molecule, far too high. The methods' agreement is therefore also counted without it. Each member's path starts from just one arrangement. So a difference of several tenths of an eV, or as much as a barrier itself, may only reflect the side from which the ligand comes, or a missed path."], "members": [{"member": "Mo on Mo(110)", "note": "Its own record lists a doubt. It counts from a form of the surface 0.13 eV below the prepared one. One of its adsorbed product's ligands still sits in a hollow of the terrace. Its path ends 0.16 eV above the lowest adsorbed product found. ", "r²SCAN+rVV10": 0.49, "rev-vdW-DF2": 0.37, "RPBE": 0.26}, {"member": "Nb on Nb(110)", "note": "Its own record lists a doubt. The barrier's saddle is that of the approach across the terrace, with the new bond's atoms still 4.0 Å apart. The new bond forms over another saddle than the barrier's, which r²SCAN+rVV10 puts at +0.48 eV from the surface before the step.", "r²SCAN+rVV10": 0.55, "rev-vdW-DF2": 0.45, "RPBE": 0.43}, {"member": "Ru on Ru(0001)", "note": "Its own record lists a doubt. The barrier's saddle is that of the approach across the terrace, with the new bond's atoms still 3.6 Å apart. The barrier counts from before a move of 1.0 Å to the path's start, whose own saddle wasn't located. ", "r²SCAN+rVV10": 0.32, "rev-vdW-DF2": 0.25, "RPBE": 0.22}, {"member": "Ru on Ru(10-10)", "note": "Its own record lists a doubt. Its saddle is very loose, or another motion's.", "r²SCAN+rVV10": 0.42, "rev-vdW-DF2": 0.37, "RPBE": 0.33}, {"member": "Ta on Ta(110)", "note": "Its own record lists a doubt. One of its adsorbed product's ligands still sits in a hollow of the terrace. Its path ends 0.19 eV above the lowest adsorbed product found.", "r²SCAN+rVV10": 0.49, "rev-vdW-DF2": 0.48, "RPBE": 0.53}, {"member": "W on W(110)", "note": "Its own record lists a doubt. Its path ends 0.52 eV above the lowest adsorbed product found.", "r²SCAN+rVV10": 0.98, "rev-vdW-DF2": 0.9, "RPBE": 0.59}], "agreement": {"margin": 0.03, "all methods but RPBE": {"on_each_member's_sign": {"agree": 6, "disagree": 0}, "on_each_pair's_order": {"agree": 12, "disagree": 0, "too_close_to_tell": 3}}, "all methods": {"on_each_member's_sign": {"agree": 6, "disagree": 0}, "on_each_pair's_order": {"agree": 12, "disagree": 2, "too_close_to_tell": 1}}, "rev-vdW-DF2 against r²SCAN+rVV10": {"on_each_member's_sign": {"agree": 6, "disagree": 0}, "on_each_pair's_order": {"agree": 12, "disagree": 0, "too_close_to_tell": 3}, "mean_difference": -0.0717, "mean_absolute_difference_as_percent_of_the_mean_size": 13.2, "mean_absolute_difference_in_changes_between_members_as_percent_of_their_mean_size": 19.2}, "RPBE against r²SCAN+rVV10": {"on_each_member's_sign": {"agree": 6, "disagree": 0}, "on_each_pair's_order": {"agree": 12, "disagree": 2, "too_close_to_tell": 1}, "mean_difference": -0.148, "mean_absolute_difference_as_percent_of_the_mean_size": 29.8, "mean_absolute_difference_in_changes_between_members_as_percent_of_their_mean_size": 70.2}}}, {"quantity": "the reaction energy of the ligand's uptake, to the lowest adsorbed product found, in eV", "methods_and_checks": ["Plane-wave PAW DFT on slabs in the DFT code, with no zero-point terms. A learned potential proposed the structures, r²SCAN+rVV10 converged them, and any other method is a single point on those. This sort of step hasn't been checked against measurements. In a related check of 14 measured bonds of H, O, Cl and I atoms to metals, r²SCAN+rVV10 overbound by a mean 12% (28% in the four with a halogen), where RPBE erred by 5%. RPBE has no dispersion term, so can put a state that dispersion binds, as it does a large adsorbed molecule, far too high. The methods' agreement is therefore also counted without it."], "members": [{"member": "Mo on Mo(110)", "note": "Its own record lists a doubt. It counts from a form of the surface 0.13 eV below the prepared one. One of its adsorbed product's ligands still sits in a hollow of the terrace.", "r²SCAN+rVV10": 0.22, "rev-vdW-DF2": 0.17, "RPBE": 0.08}, {"member": "Nb on Nb(110)", "note": "Its own record lists a doubt.", "r²SCAN+rVV10": 0.19, "rev-vdW-DF2": 0.16, "RPBE": 0.19}, {"member": "Ru on Ru(0001)", "note": "Its own record lists a doubt.", "r²SCAN+rVV10": 0.0, "rev-vdW-DF2": -0.05, "RPBE": -0.04}, {"member": "Ru on Ru(10-10)", "note": "Its own record lists a doubt.", "r²SCAN+rVV10": 0.27, "rev-vdW-DF2": 0.19, "RPBE": -0.15}, {"member": "Ta on Ta(110)", "note": "Its own record lists a doubt. One of its adsorbed product's ligands still sits in a hollow of the terrace.", "r²SCAN+rVV10": 0.24, "rev-vdW-DF2": 0.24, "RPBE": 0.33}, {"member": "W on W(110)", "note": "Its own record lists a doubt.", "r²SCAN+rVV10": 0.16, "rev-vdW-DF2": 0.26, "RPBE": 0.04}], "agreement": {"margin": 0.03, "all methods but RPBE": {"on_each_member's_sign": {"agree": 5, "disagree": 0, "too_close_to_tell": 1}, "on_each_pair's_order": {"agree": 6, "disagree": 2, "too_close_to_tell": 7}}, "all methods": {"on_each_member's_sign": {"agree": 4, "disagree": 1, "too_close_to_tell": 1}, "on_each_pair's_order": {"agree": 5, "disagree": 6, "too_close_to_tell": 4}}, "rev-vdW-DF2 against r²SCAN+rVV10": {"on_each_member's_sign": {"agree": 5, "disagree": 0, "too_close_to_tell": 1}, "on_each_pair's_order": {"agree": 6, "disagree": 2, "too_close_to_tell": 7}, "mean_difference": -0.0183, "mean_absolute_difference_as_percent_of_the_mean_size": 28.7, "mean_absolute_difference_in_changes_between_members_as_percent_of_their_mean_size": 66.0}, "RPBE against r²SCAN+rVV10": {"on_each_member's_sign": {"agree": 4, "disagree": 1, "too_close_to_tell": 1}, "on_each_pair's_order": {"agree": 7, "disagree": 4, "too_close_to_tell": 4}, "mean_difference": -0.105, "mean_absolute_difference_as_percent_of_the_mean_size": 75.0, "mean_absolute_difference_in_changes_between_members_as_percent_of_their_mean_size": 188.3}}}, {"quantity": "the desorption energy of the lowest adsorbed product found, in eV", "methods_and_checks": ["Plane-wave PAW DFT on slabs in the DFT code, with no zero-point terms. A learned potential proposed the structures, r²SCAN+rVV10 converged them, and any other method is a single point on those. This sort of step hasn't been checked against measurements. In a related check of 14 measured bonds of H, O, Cl and I atoms to metals, r²SCAN+rVV10 overbound by a mean 12% (28% in the four with a halogen), where RPBE erred by 5%. RPBE has no dispersion term, so can put a state that dispersion binds, as it does a large adsorbed molecule, far too high. The methods' agreement is therefore also counted without it."], "members": [{"member": "Mo on Mo(110)", "note": "Its own record lists a doubt. One of its adsorbed product's ligands still sits in a hollow of the terrace.", "r²SCAN+rVV10": 4.87, "rev-vdW-DF2": 4.67, "RPBE": 2.67}, {"member": "Nb on Nb(110)", "note": "Its own record lists a doubt.", "r²SCAN+rVV10": 5.13, "rev-vdW-DF2": 4.67, "RPBE": 2.61}, {"member": "Ru on Ru(0001)", "note": "Its own record lists a doubt.", "r²SCAN+rVV10": 4.29, "rev-vdW-DF2": 4.02, "RPBE": 2.18}, {"member": "Ru on Ru(10-10)", "note": "Its own record lists a doubt.", "r²SCAN+rVV10": 5.4, "rev-vdW-DF2": 5.06, "RPBE": 2.86}, {"member": "Ta on Ta(110)", "note": "Its own record lists a doubt. One of its adsorbed product's ligands still sits in a hollow of the terrace.", "r²SCAN+rVV10": 5.02, "rev-vdW-DF2": 4.54, "RPBE": 2.9}, {"member": "W on W(110)", "note": "Its own record lists a doubt.", "r²SCAN+rVV10": 5.39, "rev-vdW-DF2": 5.12, "RPBE": 3.39}], "agreement": {"margin": 0.03, "all methods but RPBE": {"on_each_member's_sign": {"agree": 6, "disagree": 0}, "on_each_pair's_order": {"agree": 12, "disagree": 1, "too_close_to_tell": 2}}, "all methods": {"on_each_member's_sign": {"agree": 6, "disagree": 0}, "on_each_pair's_order": {"agree": 10, "disagree": 4, "too_close_to_tell": 1}}, "rev-vdW-DF2 against r²SCAN+rVV10": {"on_each_member's_sign": {"agree": 6, "disagree": 0}, "on_each_pair's_order": {"agree": 12, "disagree": 1, "too_close_to_tell": 2}, "mean_difference": -0.337, "mean_absolute_difference_as_percent_of_the_mean_size": 6.7, "mean_absolute_difference_in_changes_between_members_as_percent_of_their_mean_size": 28.3}, "RPBE against r²SCAN+rVV10": {"on_each_member's_sign": {"agree": 6, "disagree": 0}, "on_each_pair's_order": {"agree": 11, "disagree": 3, "too_close_to_tell": 1}, "mean_difference": -2.25, "mean_absolute_difference_as_percent_of_the_mean_size": 44.8, "mean_absolute_difference_in_changes_between_members_as_percent_of_their_mean_size": 55.5}}}, {"quantity": "the reaction energy, to the product in the gas, in eV", "methods_and_checks": ["Plane-wave PAW DFT on slabs in the DFT code, with no zero-point terms. A learned potential proposed the structures, r²SCAN+rVV10 converged them, and any other method is a single point on those. This sort of step hasn't been checked against measurements. In a related check of 14 measured bonds of H, O, Cl and I atoms to metals, r²SCAN+rVV10 overbound by a mean 12% (28% in the four with a halogen), where RPBE erred by 5%. RPBE has no dispersion term, so can put a state that dispersion binds, as it does a large adsorbed molecule, far too high. The methods' agreement is therefore also counted without it."], "members": [{"member": "Mo on Mo(110)", "note": "Its own record lists a doubt. It counts from a form of the surface 0.13 eV below the prepared one. One of its adsorbed product's ligands still sits in a hollow of the terrace.", "r²SCAN+rVV10": 5.08, "rev-vdW-DF2": 4.85, "RPBE": 2.75}, {"member": "Nb on Nb(110)", "note": "Its own record lists a doubt.", "r²SCAN+rVV10": 5.32, "rev-vdW-DF2": 4.83, "RPBE": 2.8}, {"member": "Ru on Ru(0001)", "note": "Its own record lists a doubt.", "r²SCAN+rVV10": 4.29, "rev-vdW-DF2": 3.97, "RPBE": 2.14}, {"member": "Ru on Ru(10-10)", "note": "Its own record lists a doubt.", "r²SCAN+rVV10": 5.67, "rev-vdW-DF2": 5.24, "RPBE": 2.71}, {"member": "Ta on Ta(110)", "note": "Its own record lists a doubt. One of its adsorbed product's ligands still sits in a hollow of the terrace.", "r²SCAN+rVV10": 5.26, "rev-vdW-DF2": 4.78, "RPBE": 3.24}, {"member": "W on W(110)", "note": "Its own record lists a doubt.", "r²SCAN+rVV10": 5.55, "rev-vdW-DF2": 5.38, "RPBE": 3.42}], "agreement": {"margin": 0.03, "all methods but RPBE": {"on_each_member's_sign": {"agree": 6, "disagree": 0}, "on_each_pair's_order": {"agree": 12, "disagree": 2, "too_close_to_tell": 1}}, "all methods": {"on_each_member's_sign": {"agree": 6, "disagree": 0}, "on_each_pair's_order": {"agree": 8, "disagree": 6, "too_close_to_tell": 1}}, "rev-vdW-DF2 against r²SCAN+rVV10": {"on_each_member's_sign": {"agree": 6, "disagree": 0}, "on_each_pair's_order": {"agree": 12, "disagree": 2, "too_close_to_tell": 1}, "mean_difference": -0.353, "mean_absolute_difference_as_percent_of_the_mean_size": 6.8, "mean_absolute_difference_in_changes_between_members_as_percent_of_their_mean_size": 29.4}, "RPBE against r²SCAN+rVV10": {"on_each_member's_sign": {"agree": 6, "disagree": 0}, "on_each_pair's_order": {"agree": 10, "disagree": 5}, "mean_difference": -2.35, "mean_absolute_difference_as_percent_of_the_mean_size": 45.3, "mean_absolute_difference_in_changes_between_members_as_percent_of_their_mean_size": 72.3}}}]}